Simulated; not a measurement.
{"formula": "SrGe", "space_group": "Cmcm", "property": "Seebeck coefficient against doping and temperature", "of": {"carriers": "electrons"}, "method": {"name": "Boltzmann equation at a constant relaxation time, on HSE06's bands with spin–orbit coupling, as our own script fitted them to its levels and r²SCAN's", "program": "The DFT code and BoltzTraP2 26.3.1", "known_error": "In our tests on five undoped semimetals at 300 K, it had the wrong sign in two, and missed the measured coefficients by 8 to 79 μV/K, while it gave another, Fe₂VAl, a false gap of about 1 eV. In later tests with the DFT code on ScAs and WSi₂, whose bands overlap by over 1 eV, it had the right signs, and missed their small coefficients by up to 7 μV/K. Our only test on a doped crystal whose bands overlap by over 0.1 eV in r²SCAN was Cu₃SbSe₄, which is really a semiconductor, and there it missed measured coefficients by up to 370 μV/K."}, "notes": ["Each mass is that of one parabolic band with as many electrons and the same conductivity or Seebeck coefficient. Those are of the electrons alone, and count the undoped crystal's own among them.", "The values without an axis are for grains of all orientations side by side.", "While one sign of carrier conducts, the coefficient depends on how the relaxation time changes with energy, and not on its length. The second set of values has scattering in proportion to the density of states, which in doped crystals missed measurements by more, nearly always falling short, and sometimes had the wrong sign. Among undoped semimetals it had the measured sign in CoSi, NbP, NbAs, TaAs and ScAs, but on r²SCAN's bands not in Fe₂VAl.", "Doping only moves the Fermi level in the static crystal's bands, which is crude at 10²¹ per cm³. Phonon drag and polarons are left out, and whether the crystal can be so doped or so heated isn't calculated."], "caution": "Some of these results are doubtful; see the notes after them.", "values": {"seebeck_coefficient_microvolt_per_K": null}, "structure": {"cell": {"a": 4.829, "b": 11.385, "c": 4.19}, "sites": [["Sr", "4c", 0, 0.1364, 0.25], ["Ge", "4c", 0, 0.4297, 0.25]], "relaxed_in": "r²SCAN", "starting_structure": "a measured one from the Crystallography Open Database"}, "ground_state": {"method": "r²SCAN", "program": "dft", "energy_above_hull_meV_per_atom": 0, "magnetic_order": "none"}, "notes_on_the_results": {"notes": ["The interpolation puts a band edge 45 meV beyond every calculated level, which is more than our check allows. So the figures are only a guide, and aren't counted as this crystal's values.", "The bands are r²SCAN's, corrected by a fit to HSE06's own levels at 83 k-points. Near the edges the fit misses a point that is left out of it by about 6 meV, on average.", "The bands have an overlap of 0.81 eV, against an overlap of 0.73 eV in r²SCAN with spin–orbit coupling. A narrow gap or an overlap can change much with the method, and these results with it.", "Within 0.3 eV of their bottom, the conduction bands have minima at a point near k = (0, 0, 0.39) (2 valleys) and at a point near k = (0.21, 0.86, 0) (4 valleys, 0.17 eV higher). Here k is in the reciprocal axes of the conventional cell. Valleys with a barrier of under 15 meV between them count as one.", "BoltzTraP2 interpolated the bands from 832 k-points that symmetry leaves distinct, and misses further points in and around the overlap by about 5 meV.", "If the real crystal has a gap, even HSE06 may leave it too narrow or closed, since the structure was relaxed without one, which can move the bonds that set it.", "The undoped crystal's own electrons and holes change the coefficient by 10 μV/K or more up to 10²¹ per cm³ at 300 K, up to 10²¹ at 600 K and up to 10²¹ at 900 K, and the second set's often at heavier doping and lower temperature too. Those values hang on the overlap, and on giving electrons and holes the same relaxation time.", "The undoped values hang on the overlap, and the coefficient above all on the assumption that electrons and holes have the same relaxation time. At 300, 600 and 900 K the two sets disagree even in its sign, so the bands alone don't settle it.", "The highest power factor is sought among the dopings of 10¹⁷ to 10²¹ per cm³ that give the coefficient the carriers' own sign, and leave the Fermi level within 0.5 eV of the overlap. At 300, 600 and 900 K it is still rising at one of those limits. At 300, 600 and 900 K its coefficient is under 100 μV/K in size, so the carriers' own conduction of heat would leave a poor thermoelectric.", "The remaining notes are on the crystal's structure and ground state.", "Learned potentials relaxed some other structures of this formula and put them higher, and DFT didn't calculate them, so one may still be lower."]}, "run_times": {"this_property": ["r²SCAN+SOC single point with band energies, 10 runs (4 atoms, 448 k-points): from 8 s (bands at 43 k-points) to 20 s (bands at 250 k-points) on 16 vCPUs (AMD EPYC), summing to 2.2 min.", "Gaussian-process model of a hybrid's correction to the bands, 4 runs: 2 s each on 4 vCPUs (AMD EPYC), summing to 8 s.", "HSE06+SOC single point with band energies, 3 runs (4 atoms, 75 k-points, light settings): from 4.2 min (bands at 20 k-points) to 6.2 min (bands at 25 k-points) on 16 vCPUs (AMD EPYC), summing to 15 min.", "BoltzTraP2, band interpolation and Boltzmann transport (4 atoms, 5 bands, 832 irreducible k-points): 40 s on 4 vCPUs (AMD EPYC).", "BoltzTraP2, band interpolation and search for valleys (4 atoms, 5 bands, 832 irreducible k-points): 33 s on 4 vCPUs (AMD EPYC).", "Together these used 4.7 vCPU-hours."]}}